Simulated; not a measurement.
{"title": "On α-AlF₃(01-12) at its fivefold site, SiCl₃(CH₃) hands one Cl to one Al atom, and leaves with one of the surface's halogen atoms", "sort": "barrier of a ligand exchange", "process": "A model of a step in thermal atomic layer etching. Materials and reagents are varied systematically, so this pair needn't be a known or workable etch.", "equation": "F* + SiCl₃(CH₃) → Cl* + SiFCl₂(CH₃)", "notation": "A star marks what is bound to the surface. Each gas is the one written molecule, though some would condense or form dimers, as those of Al and Ga do strongly.", "surface": "α-AlF₃(01-12) at its fivefold site. The reacting atom is one of the top Al atoms, chosen for its low coordination. It starts with 5 F as neighbours, of which no F is terminal. Only paths that hand the ligand to that atom were searched.", "series": [{"series": "On fluorides and fluorinated surfaces, SiCl₃(CH₃) hands one Cl to a metal atom, and leaves with one of the surface's halogen atoms", "what_changes": "the surface", "here": "α-AlF₃(01-12) at its fivefold site"}, {"series": "On surfaces of AlF₃, SiCl₃(CH₃) hands one Cl to a metal atom, and leaves with one of the surface's halogen atoms", "what_changes": "the face or the site", "here": "α-AlF₃(01-12) at its fivefold site"}, {"series": "On the fivefold site of the (01-12) face of a trifluoride of corner-sharing octahedra, SiCl₃(CH₃) hands one Cl to a metal atom, and leaves with one of the surface's halogen atoms", "what_changes": "the compound", "here": "AlF₃"}, {"series": "On α-AlF₃(01-12) at its fivefold site, a reagent hands one Cl to one Al atom, and leaves with one of the surface's halogen atoms", "what_changes": "the reagent", "here": "SiCl₃(CH₃)"}, {"series": "On α-AlF₃(01-12) at its fivefold site, a compound of Si hands one Cl to one Al atom, and leaves with one of the surface's halogen atoms", "what_changes": "the ligands that stay", "here": "SiCl₃(CH₃)"}], "method": {"slab": "The slab was cut from the crystal, at r²SCAN+rVV10's lattice, as a stoichiometric and nonpolar one whose ending the learned potential PET-MAD chose. Both its sides were relaxed in r²SCAN+rVV10 before its lowest atoms were held. For this record DFT relaxed all but the 56 held atoms of the slab's 192 (Al₄₈F₁₄₄), in a periodic cell of 13.87 by 13.87 Å at 88° (1.92 nm²) that is 27.5 Å high.", "dft": "Plane-wave PAW DFT, with a cutoff of 570 eV (around which the plane waves fade out), the Γ point alone, Gaussian smearing of 0.02 eV and a dipole correction. Each gas is one molecule in a box, at the same cutoff. Structures were converged on r²SCAN+rVV10's own forces, to 0.03 eV/Å unless a doubt says otherwise, by our optimiser, in which a learned potential only chooses the next point. Each energy is then a single point with a search for lower electronic states, magnetic ones included. The values in HSE06-D3(BJ), rev-vdW-DF2, RPBE and ωB97M-V are such single points on r²SCAN+rVV10's structures, and not those methods' own minima or saddles. RPBE has no dispersion term, so can put a state that dispersion binds, as it does a large adsorbed molecule, far too high.", "search": "Paths were searched with the potential PET-MAD (PET-MAD-S 1.6, learned from r²SCAN without spin), with D3(BJ) added. From 48 choices of reacting atoms it relaxed 217 poses with the bonds half made, tried to climb from 41 of them to saddles, and drove the bonds from 20 other starts, and found 49 paths, repeats included. The choices were of these sorts: Si goes to a terminal F that isn't bonded to that Al atom; Si goes to a bridging F of the same Al atom; Si goes to a bridging F that isn't bonded to that Al atom. 4 of the lowest paths were then tried in DFT. Each saddle has a negative curvature in DFT, and was followed down on both sides. A lower path, or another reaction altogether, may exist. Any barrier between the gas and the path's start wasn't searched for in DFT. Where a path's products lie above its saddle, it was ranked mostly by their energy in the potential. The chosen path began with the reagent's centre already on the anion, so DFT also sought the way there, by drawing that bond apart. The given path starts with the steps that it found. The potential also searched for deeper bound states, from about 30 starts in which the ligand had already passed.", "zero_point_terms": "They are harmonic, from the vibrations of 16 atoms at and around the reacting bonds, with all the others held.", "warnings": "The optimiser's points go through the program's interface for dynamics, which can warn of a trajectory's energy whenever the search jumps to an unrelated structure. A real change of electronic state at a given structure shows against its single point, and is then listed as a doubt."}, "known_errors": ["This sort missed our check against the temperatures at which chlorosilanes begin to exchange Cl for F on fluoride powders, which tests only an order. Over 14 cases, the path's highest point over the free reagent in r²SCAN+rVV10 put 16 of 22 like pairs (73%) in the measured order, where the mark was 75% and chance gives 50%. No other reagent or sort of surface was tested. Si(CH₃)₄, which doesn't react, lay above SiCl₄ on 5 of the 5 fluorides that have both values, where the mark was 5 of 6. No single step's measured barrier was found.", "A search with twice the effort and another seed led DFT to a highest saddle or a product over 0.1 eV lower in 8 of 28 repeated cases (by up to 1.19 eV), and to another sort of outcome in 3. On bare oxides alone, it found a lower one in 4 of 7. A finer k-mesh changed 14 cases' energies by 0.003 eV on average (0.4% of their mean size), and by at most 0.01.", "Molecules and crystals passed our check of the changes between like cases, against measured or tabulated enthalpies, which include the vibrations that these energies lack. r²SCAN+rVV10's mean errors, with their shares of the enthalpies' mean size, were 0.17 eV (5%) for 19 sublimations of halides, 0.10 eV (9%) for 13 gaseous dimers and adducts, 0.31 eV (33%) for 9 gas reactions that each exchange two to four F for Cl (half of it from InF₃ alone) and 0.33 eV (35%) for 4 reactions that form gaseous acetylacetonates. In the first two groups its values mostly lie above the enthalpies. On r²SCAN+rVV10's structures the four shares were 4, 8, 50 and 52% in HSE06-D3(BJ); 11, 10, 39 and 46% in rev-vdW-DF2; 43, 42, 41 and 53% in RPBE; 4, 5, 35 and 24% in ωB97M-V.", "Energies are electronic ones, extrapolated to no smearing, with no zero-point, thermal or entropy terms and no spin–orbit coupling. They hold for this slab and coverage, and the slab's size wasn't varied for this case."], "reacting_bonds": {"site_and_mechanism": "Si goes to a terminal F that isn't bonded to that Al atom", "bonds_to_form": ["Cl196–Al16", "Si193–F178"], "bonds_to_break": ["Si193–Cl196"]}, "outcome": "Two saddles were found on the path. This path's largest rise is from the adsorbed complex to the products apart. Off this path, a larger rise is the leaving molecule's desorption (with any later settling of the surface), after the exchange, from the most strongly bound state that a separate search found.", "values": [{"quantity": "barrier", "definition": "The energy of saddle 1 less that of the adsorbed complex. It's the path's largest rise from a minimum to a later saddle. The path itself starts 0.09 eV above the latter, and no barrier between those two was calculated. Each method takes its own largest such value, among the sound states that it calculated, so in HSE06-D3(BJ), rev-vdW-DF2 and RPBE it's from the adsorbed complex to saddle 2.", "eV": {"r²SCAN+rVV10": 0.29, "HSE06-D3(BJ)": 0.36, "rev-vdW-DF2": 0.34, "RPBE": 0.81, "ωB97M-V": 0.29}, "agreement": "The slab's 4 methods with dispersion span 0.07 eV, or 24% of r²SCAN+rVV10's value.", "zero_point_term_to_add_eV": {"r²SCAN+rVV10": 0.0}}, {"quantity": "saddle's energy from the gas", "definition": "The energy of saddle 1 less that of the reactants apart. It's negative where the saddle lies below the gas's level. Each method takes its own largest such value, among the sound states that it calculated, so in HSE06-D3(BJ), rev-vdW-DF2 and RPBE it's from the reactants apart to saddle 2.", "eV": {"r²SCAN+rVV10": -0.57, "HSE06-D3(BJ)": -0.45, "rev-vdW-DF2": -0.35, "RPBE": 1.05, "ωB97M-V": -0.55}, "agreement": "The slab's 4 methods with dispersion agree on the sign, and span 0.22 eV, or 39% of r²SCAN+rVV10's value. RPBE, without dispersion, has the opposite sign to r²SCAN+rVV10.", "zero_point_term_to_add_eV": {"r²SCAN+rVV10": 0.02}}, {"quantity": "reverse barrier", "definition": "The energy of saddle 1 less that of the path's end. It's the largest such rise on the way back from the path's end. Each method takes its own largest such value, among the sound states that it calculated, so in HSE06-D3(BJ), rev-vdW-DF2 and RPBE it's from the path's end to saddle 2.", "eV": {"r²SCAN+rVV10": 0.25, "HSE06-D3(BJ)": 0.2, "rev-vdW-DF2": 0.15, "RPBE": 0.25, "ωB97M-V": 0.28}, "agreement": "The slab's 4 methods with dispersion span 0.13 eV, or 52% of r²SCAN+rVV10's value.", "zero_point_term_to_add_eV": {"r²SCAN+rVV10": -0.01}}, {"quantity": "largest rise", "definition": "Each method's own largest rise from one state to a later one, between the reactants and the products, among the path's states that it calculated. In r²SCAN+rVV10 it's from the adsorbed complex to the products apart.", "eV": {"r²SCAN+rVV10": 0.69, "HSE06-D3(BJ)": 0.64, "rev-vdW-DF2": 0.56, "RPBE": 1.05, "ωB97M-V": 0.65}, "agreement": "The slab's 4 methods with dispersion span 0.13 eV, or 19% of r²SCAN+rVV10's value.", "zero_point_term_to_add_eV": {"r²SCAN+rVV10": -0.02}}, {"quantity": "adsorption energy", "definition": "The energy of the adsorbed complex less that of the reactants apart. It's negative where the gas binds, before it reacts. Only places near the reacting sites were searched.", "eV": {"r²SCAN+rVV10": -0.86, "HSE06-D3(BJ)": -0.8, "rev-vdW-DF2": -0.68, "RPBE": 0.24, "ωB97M-V": -0.84}, "agreement": "The slab's 4 methods with dispersion agree on the sign, and span 0.18 eV, or 21% of r²SCAN+rVV10's value. RPBE, without dispersion, has the opposite sign to r²SCAN+rVV10.", "zero_point_term_to_add_eV": {"r²SCAN+rVV10": 0.02}}, {"quantity": "reaction energy", "definition": "The energy of the products apart less that of the reactants apart. It's negative where the step releases energy. The surface after was relaxed from this path's end, and may not be in its lowest form.", "eV": {"r²SCAN+rVV10": -0.17, "HSE06-D3(BJ)": -0.17, "rev-vdW-DF2": -0.12, "RPBE": -0.03, "ωB97M-V": -0.19}, "agreement": "The slab's 4 methods with dispersion agree on the sign, and span 0.07 eV, or 41% of r²SCAN+rVV10's value.", "zero_point_term_to_add_eV": {"r²SCAN+rVV10": 0.0}}, {"quantity": "reaction energy before anything leaves", "definition": "The energy of the path's end less that of the reactants apart.", "eV": {"r²SCAN+rVV10": -0.81, "HSE06-D3(BJ)": -0.64, "rev-vdW-DF2": -0.5, "RPBE": 0.8, "ωB97M-V": -0.83}, "agreement": "The slab's 4 methods with dispersion agree on the sign, and span 0.33 eV, or 41% of r²SCAN+rVV10's value. RPBE, without dispersion, has the opposite sign to r²SCAN+rVV10.", "zero_point_term_to_add_eV": {"r²SCAN+rVV10": 0.03}}, {"quantity": "desorption energy of what leaves", "definition": "The energy of the products apart less that of the path's end. It includes the surface's relaxation afterwards, and no barrier to it was searched for.", "eV": {"r²SCAN+rVV10": 0.64, "HSE06-D3(BJ)": 0.48, "rev-vdW-DF2": 0.38, "RPBE": -0.83, "ωB97M-V": 0.64}, "agreement": "The slab's 4 methods with dispersion agree on the sign, and span 0.26 eV, or 41% of r²SCAN+rVV10's value. RPBE, without dispersion, has the opposite sign to r²SCAN+rVV10.", "zero_point_term_to_add_eV": {"r²SCAN+rVV10": -0.03}}, {"quantity": "energy of the deepest bound state that a separate search found", "definition": "From the reactants apart. The potential proposed it, and DFT relaxed it. The way into it wasn't calculated. In it the exchange is done, and the molecule that is to leave is still adsorbed. It has the bonds Al18–Cl196 2.15, Al31–F178 1.87, F178–Si193 1.68, Si193–Cl194 2.01, Si193–Cl195 2.01 and Si193–C197 1.82 Å.", "eV": {"r²SCAN+rVV10": -1.56, "HSE06-D3(BJ)": -1.46, "rev-vdW-DF2": -1.28, "RPBE": -0.3, "ωB97M-V": -1.55}, "agreement": "The slab's 4 methods with dispersion agree on the sign, and span 0.28 eV, or 18% of r²SCAN+rVV10's value. RPBE, without dispersion, has the same sign as r²SCAN+rVV10."}, {"quantity": "rise from that state", "definition": "The energy of the leaving gas and the surface after the step, less that state's. It is the leaving molecule's desorption (with any later settling of the surface), after the exchange, from the most strongly bound state that a separate search found. It matters only if the molecule reaches that state. The other values count from the path's own states.", "eV": {"r²SCAN+rVV10": 1.39, "HSE06-D3(BJ)": 1.29, "rev-vdW-DF2": 1.16, "RPBE": 0.27, "ωB97M-V": 1.36}, "agreement": "The slab's 4 methods with dispersion span 0.23 eV, or 17% of r²SCAN+rVV10's value."}], "rate_constants": {"about": "log₁₀ of rates in s⁻¹ over one saddle at one site, by harmonic transition-state theory. Each takes its method's energies, and r²SCAN+rVV10's quantum vibrations of the atoms that the zero-point terms cover, with those under 50 cm⁻¹ raised to that. The spread is that of the methods with dispersion. It isn't the whole error, since tunnelling, other paths, anharmonic motion and the other atoms' entropy are left out. None is given where a barrier is too low for the theory, or from a molecule that the method binds by under 3kT. They haven't been checked against measurements, and aren't rates of growth or etching.", "tables": [{"of": "From the gas over saddle 1. It's for a free site and an ideal gas at 1 Torr, and holds while adsorbed molecules mostly desorb again. None is given where they would mostly fill the site. The products lie above this saddle, so the whole step can be far slower. In RPBE another of the path's rises is larger, so there the step can be slower than this.", "rates": [{"celsius": 150, "log10_per_second": {"r²SCAN+rVV10": null, "HSE06-D3(BJ)": null, "rev-vdW-DF2": 3.5, "RPBE": -9.7, "ωB97M-V": null}}, {"celsius": 250, "log10_per_second": {"r²SCAN+rVV10": null, "HSE06-D3(BJ)": 3.8, "rev-vdW-DF2": 2.8, "RPBE": -7.8, "ωB97M-V": null}}, {"celsius": 350, "log10_per_second": {"r²SCAN+rVV10": 4.0, "HSE06-D3(BJ)": 3.2, "rev-vdW-DF2": 2.4, "RPBE": -6.6, "ωB97M-V": 3.9}, "spread_in_decades": 1.6}]}, {"of": "From the adsorbed complex over saddle 1. The molecule can desorb instead, so this doesn't rank gases by how readily they react. The products lie above this saddle, so the whole step can be far slower.", "rates": [{"celsius": 150, "log10_per_second": {"r²SCAN+rVV10": 8.5, "HSE06-D3(BJ)": 8.0, "rev-vdW-DF2": 8.2, "RPBE": null, "ωB97M-V": 8.6}, "spread_in_decades": 0.6}, {"celsius": 250, "log10_per_second": {"r²SCAN+rVV10": 9.2, "HSE06-D3(BJ)": 8.7, "rev-vdW-DF2": 8.9, "RPBE": null, "ωB97M-V": 9.2}, "spread_in_decades": 0.5}, {"celsius": 350, "log10_per_second": {"r²SCAN+rVV10": 9.6, "HSE06-D3(BJ)": 9.3, "rev-vdW-DF2": 9.4, "RPBE": null, "ωB97M-V": 9.7}, "spread_in_decades": 0.4}]}, {"of": "Backwards from the path's end over saddle 1. The molecule can desorb instead, so this doesn't rank gases by how readily they react.", "rates": [{"celsius": 150, "log10_per_second": {"r²SCAN+rVV10": 9.7, "HSE06-D3(BJ)": 10.5, "rev-vdW-DF2": 11.0, "RPBE": null, "ωB97M-V": 9.3}, "spread_in_decades": 1.7}, {"celsius": 250, "log10_per_second": {"r²SCAN+rVV10": 10.2, "HSE06-D3(BJ)": 10.9, "rev-vdW-DF2": 11.3, "RPBE": null, "ωB97M-V": 9.9}, "spread_in_decades": 1.4}, {"celsius": 350, "log10_per_second": {"r²SCAN+rVV10": 10.6, "HSE06-D3(BJ)": 11.2, "rev-vdW-DF2": 11.5, "RPBE": null, "ωB97M-V": 10.4}, "spread_in_decades": 1.1}]}]}, "notes": ["Once the gas had left, the ligand moved to another atom, from Al16 to Al18."], "states": {"about": "All of these are r²SCAN+rVV10's, unless a key names another method. An atom's number is its place in the cell, and a bonded neighbour is any atom within about 1.3 times the sum of the covalent radii, which at a saddle can be a mere contact. Energies count from the surface before the step, with any arriving gas far away. An imaginary wavenumber is from DFT's curvature along a direction that the optimiser's model gave, so its size is a lower limit. Stiff vibrations are the harmonic ones above 1300 cm⁻¹, of the atoms around the reacting bonds alone. A slab's gap and edges are those of the whole thin slab at its k-points, surface states and underside included, so they aren't the material's own. Where a molecule has no bound empty level, its LUMO is a state of its box. The dipole is the whole cell's, and is positive where its positive end is on top.", "in_order": [{"state": "the surface before the step", "is": "a minimum", "bonded_neighbours_Å": {"Al16": "F102 1.73, F103 1.75, F101 1.76, F100 1.76, F104 1.76", "F178": "Al18 1.66"}, "bader_charges_e": {"Al16": 2.66, "F178": -0.87}, "gap_eV": {"r²SCAN+rVV10": 6.76, "HSE06-D3(BJ)": 8.19}, "band_edges_from_the_vacuum_eV": {"r²SCAN+rVV10": {"highest_filled": -10.18, "lowest_empty": -3.42}, "HSE06-D3(BJ)": {"highest_filled": -11.36, "lowest_empty": -3.17}}, "dipole_e_Å": 0.0}, {"state": "the arriving gas", "is": "a molecule of SiCH₃Cl₃", "lengths_Å": {"Si193–Cl196": 2.04}, "stiff_vibrations_per_cm": [1443, 1444, 3043, 3127, 3128], "bonded_neighbours_Å": {"Si193": "C197 1.84, Cl195 2.04, Cl194 2.04, Cl196 2.04", "Cl196": "Si193 2.04"}, "bader_charges_e": {"Si193": 2.99, "Cl196": -0.78}, "homo_lumo_gap_eV": {"r²SCAN+rVV10": 7.48, "HSE06-D3(BJ)": 8.03}}, {"state": "the adsorbed complex", "is": "a minimum off the path, the lowest that was found with the gas whole, which may lie at another site", "energy_eV": -0.86, "lengths_Å": {"Si193–Cl196": 2.13, "Cl196–Al16": 2.47, "Cl196–F183": 2.9}, "stiff_vibrations_per_cm": [1424, 1436, 3042, 3131, 3156], "bonded_neighbours_Å": {"Al16": "F101 1.77, F103 1.78, F100 1.79, F104 1.79, F102 1.80, Cl196 2.47", "F183": "Al45 1.66", "Si193": "C197 1.82, Cl195 2.02, Cl194 2.03, Cl196 2.13", "Cl196": "Si193 2.13, Al16 2.47"}, "bader_charges_e": {"Al16": 2.65, "F183": -0.87, "Si193": 2.97, "Cl196": -0.77, "sum over the atoms from the gas": 0.07}, "gap_eV": {"r²SCAN+rVV10": 5.94, "HSE06-D3(BJ)": 6.85}, "dipole_e_Å": 0.63}, {"state": "the path's start", "is": "a minimum", "energy_eV": -0.77, "lengths_Å": {"Cl196–Al16": 2.51, "Si193–F178": 3.0, "Si193–Cl196": 2.13}}, {"state": "saddle 1", "is": "a saddle", "energy_eV": -0.57, "lengths_Å": {"Cl196–Al16": 2.45, "Si193–F178": 2.13, "Si193–Cl196": 2.2}, "angles_deg": {"Si193–Cl196–Al16": 121, "Cl196–Si193–F178": 79}, "imaginary_wavenumber_per_cm": 54, "stiff_vibrations_per_cm": [1442, 1449, 3040, 3121, 3161], "bonded_neighbours_Å": {"Al16": "F103 1.77, F101 1.78, F100 1.78, F102 1.80, F104 1.80, Cl196 2.45", "F178": "Al18 1.72, Si193 2.13", "Si193": "C197 1.84, Cl194 2.06, Cl195 2.10, Cl196 2.20, F178 2.13", "Cl196": "Si193 2.20, Al16 2.45"}, "bader_charges_e": {"Al16": 2.65, "F178": -0.88, "Si193": 2.95, "Cl196": -0.75}, "gap_eV": {"r²SCAN+rVV10": 5.44, "HSE06-D3(BJ)": 6.34}, "dipole_e_Å": 0.6}, {"state": "intermediate 1", "is": "a minimum", "energy_eV": -0.72, "lengths_Å": {"Cl196–Al16": 2.44, "Si193–F178": 1.77, "Si193–Cl196": 2.3}, "other_bonds_since_the_reactants": "Al17–Cl195 formed"}, {"state": "saddle 2", "is": "a saddle", "energy_eV": -0.64, "lengths_Å": {"Cl196–Al16": 2.28, "Si193–F178": 1.71, "Si193–Cl196": 2.74}, "angles_deg": {"Si193–Cl196–Al16": 109, "Cl196–Si193–F178": 72}, "imaginary_wavenumber_per_cm": 105, "stiff_vibrations_per_cm": [1439, 1445, 3038, 3130, 3139], "bonded_neighbours_Å": {"Al16": "F101 1.79, F100 1.80, F103 1.80, F104 1.85, F102 1.86, Cl196 2.28", "F178": "Si193 1.71, Al18 1.83", "Si193": "F178 1.71, C197 1.83, Cl194 2.01, Cl195 2.16", "Cl196": "Al16 2.28"}, "bader_charges_e": {"Al16": 2.64, "F178": -0.92, "Si193": 2.99, "Cl196": -0.74}, "gap_eV": {"r²SCAN+rVV10": 5.22, "HSE06-D3(BJ)": 6.12}, "dipole_e_Å": 1.0, "other_bonds_since_the_reactants": "Al17–Cl195 formed"}, {"state": "the path's end", "is": "a minimum", "energy_eV": -0.81, "lengths_Å": {"Cl196–Al16": 2.18, "Si193–F178": 1.67, "Si193–Cl196": 3.56}, "stiff_vibrations_per_cm": [1435, 1441, 3036, 3124, 3133], "bonded_neighbours_Å": {"Al16": "F101 1.79, F103 1.81, F100 1.82, F104 1.87, F102 1.88, Cl196 2.18", "F178": "Si193 1.67, Al18 1.91", "Si193": "F178 1.67, C197 1.82, Cl194 1.98, Cl195 2.06", "Cl196": "Al16 2.18"}, "bader_charges_e": {"Al16": 2.63, "F178": -0.91, "Si193": 3.07, "Cl196": -0.81}, "gap_eV": {"r²SCAN+rVV10": 4.74, "HSE06-D3(BJ)": 5.66}, "dipole_e_Å": 1.15, "other_bonds_since_the_reactants": "Al17–Cl195 formed"}, {"state": "the surface after the step", "is": "a minimum", "lengths_Å": {"Cl196–Al16": 3.81}, "bonded_neighbours_Å": {"Al16": "F102 1.73, F103 1.75, F100 1.76, F101 1.76, F104 1.77", "Cl196": "Al18 2.14"}, "bader_charges_e": {"Al16": 2.66, "Cl196": -0.81}, "gap_eV": {"r²SCAN+rVV10": 5.26, "HSE06-D3(BJ)": 6.18}, "band_edges_from_the_vacuum_eV": {"r²SCAN+rVV10": {"highest_filled": -8.7, "lowest_empty": -3.44}, "HSE06-D3(BJ)": {"highest_filled": -9.37, "lowest_empty": -3.18}}, "dipole_e_Å": -0.01, "other_bonds_since_the_reactants": "Al18–Cl196 formed"}, {"state": "the leaving gas", "is": "a molecule of SiCH₃Cl₂F", "lengths_Å": {"Si193–F178": 1.58}, "stiff_vibrations_per_cm": [1443, 1446, 3043, 3125, 3132], "bonded_neighbours_Å": {"F178": "Si193 1.58", "Si193": "F178 1.58, C197 1.83, Cl195 2.03, Cl194 2.03"}, "bader_charges_e": {"F178": -0.87, "Si193": 3.1}, "homo_lumo_gap_eV": {"r²SCAN+rVV10": 7.93, "HSE06-D3(BJ)": 8.3}}]}, "structures": {"about": "Positions in Å of the reacting groups and the atoms that hold them, with the vacuum along +z. The minima and saddles are r²SCAN+rVV10's. The slab is periodic in its plane, so two bonded atoms may be printed a cell apart.", "the path's start": "Al16 10.93 3.84 14.70; Al17 7.31 0.42 14.53; Al18 10.84 0.37 14.91; F100 12.68 4.09 14.45; F101 10.75 5.56 15.07; F102 10.57 4.13 12.97; F103 9.23 3.55 15.09; F104 11.19 2.09 14.44; F178 10.62 0.69 16.54; Si193 10.35 2.73 18.72; Cl194 10.16 4.28 20.01; Cl195 8.49 2.18 18.13; Cl196 11.47 3.60 17.13; C197 11.36 1.38 19.42; H198 12.34 1.77 19.70; H199 10.87 1.00 20.32; H200 11.48 0.58 18.70", "saddle 1": "Al16 10.93 3.82 14.70; Al17 7.33 0.43 14.60; Al18 10.86 0.36 14.82; F100 12.67 4.07 14.45; F101 10.75 5.54 15.09; F102 10.57 4.13 12.96; F103 9.21 3.51 15.00; F104 11.20 2.07 14.36; F178 10.70 0.72 16.49; Si193 9.93 1.87 18.11; Cl194 9.07 3.26 19.36; Cl195 8.16 0.94 17.46; Cl196 11.20 3.35 17.09; C197 10.99 0.82 19.19; H198 11.82 1.43 19.56; H199 10.39 0.51 20.04; H200 11.39 -0.05 18.68", "saddle 2": "Al16 10.97 3.83 14.81; Al17 7.34 0.40 14.67; Al18 10.86 0.36 14.68; F100 12.71 4.09 14.42; F101 10.76 5.58 15.11; F102 10.59 4.12 13.01; F103 9.21 3.55 15.05; F104 11.19 2.06 14.33; F178 10.54 0.76 16.44; Si193 9.63 1.34 17.77; Cl194 8.49 2.91 18.27; Cl195 8.05 -0.01 17.16; Cl196 11.37 3.30 16.99; C197 10.58 0.62 19.16; H198 11.45 1.25 19.36; H199 9.95 0.60 20.05; H200 10.91 -0.38 18.92", "the path's end": "Al16 11.02 3.86 14.83; Al17 7.31 0.38 14.62; Al18 10.85 0.37 14.74; F100 12.75 4.13 14.33; F101 10.74 5.61 15.04; F102 10.61 4.10 13.01; F103 9.25 3.52 15.05; F104 11.19 2.05 14.37; F178 10.46 0.78 16.56; Si193 9.48 0.79 17.91; Cl194 8.74 2.57 18.36; Cl195 7.92 -0.34 17.20; Cl196 11.56 3.50 16.91; C197 10.45 -0.05 19.20; H198 11.29 0.59 19.48; H199 9.83 -0.22 20.08; H200 10.83 -1.01 18.84", "the deeper bound state": "Al16 10.92 3.88 14.52; Al18 10.81 0.41 14.90; Al31 7.65 7.30 14.65; F100 12.66 4.09 14.44; F101 10.79 5.53 15.12; F102 10.52 4.21 12.87; F103 9.30 3.55 15.09; F104 11.20 2.14 14.38; F178 8.09 6.95 16.44; Si193 8.04 6.91 18.12; Cl194 9.48 5.60 18.62; Cl195 8.50 8.80 18.63; Cl196 10.42 0.96 16.94; C197 6.35 6.43 18.59; H198 6.22 6.53 19.67; H199 5.61 7.07 18.09; H200 6.17 5.39 18.30"}, "run_times": ["search for a molecule's low forms with the learned potential OrbMol-v2, 2 runs (8 atoms): 15 to 17 s each on 8 vCPUs (AMD EPYC, Intel Xeon).", "search for the step's paths with the learned potential PET-MAD and D3(BJ) (200 atoms): 7,635 s on 16 vCPUs (AMD EPYC).", "r²SCAN+rVV10 relaxation, with the learned potential PET-MAD choosing the steps, 13 runs (192 to 200 atoms): 61 to 530 s each on 16 vCPUs (AMD EPYC, Intel Xeon).", "r²SCAN+rVV10 single point, with a search for lower electronic states, 18 runs (192 to 200 atoms): 75 to 289 s each on 16 vCPUs (AMD EPYC, Intel Xeon, Intel Xeon 6975P-C, Intel Xeon Platinum 8488C).", "r²SCAN+rVV10 relaxation of a molecule in the DFT code, with the learned potential PET-MAD choosing the steps, 3 runs (8 atoms): 45 to 112 s each on 8 vCPUs (AMD EPYC, Intel Xeon).", "r²SCAN+rVV10 single point of a molecule in the DFT code, with a search for lower electronic states, 5 runs (8 atoms): 56 to 70 s each on 8 vCPUs (AMD EPYC, AMD EPYC 9755, Intel Xeon).", "r²SCAN+rVV10 search for saddles and their ends in the DFT code, with the learned potential PET-MAD choosing the steps, 2 runs (200 atoms): 2,614 to 2,735 s each on 16 vCPUs (AMD EPYC, Intel Xeon).", "rev-vdW-DF2 single point of a molecule in the DFT code, with a search for lower electronic states, 4 runs (8 atoms): 19 to 59 s each on 8 vCPUs (AMD EPYC).", "RPBE single point of a molecule in the DFT code, with a search for lower electronic states, 4 runs (8 atoms): 22 to 51 s each on 8 vCPUs (AMD EPYC, Intel Xeon).", "HSE06-D3(BJ) single point of a molecule in the DFT code, with a search for lower electronic states, 4 runs (8 atoms): 44 to 98 s each on 8 vCPUs (AMD EPYC, Intel Xeon).", "ωB97M-V single point of a molecule in the DFT code, with a search for lower electronic states, 2 runs (8 atoms): 229 to 306 s each on 8 vCPUs (AMD EPYC, Intel Xeon).", "rev-vdW-DF2 single point, with a search for lower electronic states, 4 runs (192 to 200 atoms): 48 to 107 s each on 16 vCPUs (AMD EPYC).", "RPBE single point, with a search for lower electronic states, 4 runs (192 to 200 atoms): 39 to 69 s each on 16 vCPUs (AMD EPYC).", "HSE06-D3(BJ) single point, with a search for lower electronic states, 2 runs (192 to 200 atoms): 21 to 28 s each on one H100.", "ωB97M-V single point, with a search for lower electronic states, 3 runs (192 atoms): 36 to 45 s each on one H200.", "rev-vdW-DF2 single points on 5 structures in the DFT code, with a search for lower electronic states (200 atoms): 494 s on 16 vCPUs (AMD EPYC).", "RPBE single points on 5 structures in the DFT code, with a search for lower electronic states (200 atoms): 704 s on 16 vCPUs (Intel Xeon).", "HSE06-D3(BJ) single points on 5 structures in the DFT code, with a search for lower electronic states (200 atoms): 115 s on one H100.", "ωB97M-V single points on 5 structures in the DFT code, with a search for lower electronic states (200 atoms): 231 s on one H100.", "r²SCAN+rVV10 force constants by finite differences in the DFT code, 6 runs (192 to 200 atoms): 507 to 2,554 s each on 16 vCPUs (AMD EPYC, Intel Xeon, Intel Xeon 6975P-C).", "r²SCAN+rVV10 force constants by finite differences in the DFT code, 2 runs (8 atoms): 338 to 532 s each on 8 vCPUs (Intel Xeon).", "search for bound states with the learned potential PET-MAD and D3(BJ) (200 atoms): 441 s on 16 vCPUs (Intel Xeon).", "ωB97M-V single point, with a search for lower electronic states (200 atoms): 48 s on one H100.", "HSE06-D3(BJ) single point, with a search for lower electronic states, 2 runs (192 atoms): 16 to 17 s each on one H200.", "search for low forms with the learned potential PET-MAD and D3(BJ) (192 atoms): 3,221 s on 16 vCPUs (AMD EPYC).", "r²SCAN+rVV10 relaxation of a molecule in the DFT code, with the learned potential OrbMol-v2 choosing the steps, 2 runs (8 atoms): 35 to 36 s each on 16 vCPUs (AMD EPYC).", "a run of the DFT code that needed more memory, 2 runs (8 atoms): 96 to 100 s each on 8 vCPUs (AMD EPYC).", "ωB97M-V single point of a molecule in the DFT code, with a search for lower electronic states, 2 runs (8 atoms): 15 to 22 s each on one H200."]}